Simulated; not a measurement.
{"formula": "Hf2Zr8MnSb5", "space_group": "I422", "property": "altermagnetism and spin splitting", "method": {"name": "r²SCAN", "program": "dft", "known_error": "Its classing of a given order agreed with a second analysis for all 137 antiferromagnets in our tests, so it is as sure as the calculated order and structure."}, "notes": ["The values leave out spin–orbit coupling.", "The remaining notes are on the crystal's structure and ground state.", "r²SCAN can give a metal moments that are too large, or that the real one lacks, and can choose the wrong order."], "structure": {"cell": {"a": 11.154, "c": 5.579}, "sites": [["Hf", "4c", 0, 0.5, 0], ["Zr", "16k", 0.0777, 0.2186, 0.2429], ["Mn", "2a", 0, 0, 0], ["Sb", "2b", 0, 0, 0.5], ["Sb", "8j", 0.162, 0.662, 0.25]], "relaxed_in": "r²SCAN", "starting_structure": "a calculated one, made by putting other elements into a structure from the Materials Project or the Crystallography Open Database and relaxing it with the learned potential PET-OMat"}, "values": {"is_altermagnet": false, "largest_spin_moment_within_a_sphere_μB": 3.63}, "ground_state": {"method": "r²SCAN", "program": "dft", "energy_above_hull_meV_per_atom": 5, "magnetic_order": "antiferromagnetic"}, "notes_on_the_results": {"notes": ["In the calculated order, spins are parallel out to 5.58 Å, and opposed in all of the Mn–Mn pairs at 8.37 Å and in none at 11.16 Å. The real crystal's pattern can be another.", "It isn't an altermagnet, since a translation takes one spin's atoms to the other's, which makes the two spins' bands the same at every k-point. None of the orders that were searched is one."]}}